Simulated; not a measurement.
{"material": "amorphous SiO₂/largely crystalline HfO₂ with an oxide layer of 75% Sc and 25% Zr", "family": "dipole layers between amorphous silica and largely crystalline hafnia", "design": {"dopant": "Sc", "codopant": "Zr", "share": 25}, "added_cations_1e14_per_cm2": {"Sc": 5.44, "Zr": 1.81}, "method": "Learned potentials made this structure. NEP89 quenched the two films, and PET-MAD relaxed them, and then, with every mass set to 25 u, melted the middle of the stack at 5000 K, held it at 3200 K for 4.5 ps, cooled it to 1400 K in 9 ps and then to 100 K, and relaxed it. r²SCAN at 500 eV (PAW, Γ point, dipole correction) then relaxed it for up to 12 steps, towards 0.12 eV/Å. Atoms tagged 0 stayed where the potentials put them, and those tagged 2 moved as one body. The undoped stacks' and crystalline oxides' values were calculated beforehand in the DFT code, with the same PAW files. A threshold shift is the vacuum step of a blank, which is the same stack with a layer of HfO₂, less this stack's.", "check_against_measurements": "This method missed its check: for six elements, differences between mean shifts were 0.32 V off, where 0.25 was allowed and predicting no change gives 0.44. That supports a large change's direction, and not its size. The other quantities are unchecked. Measured with Sc alone, in other stacks: −0.05 V for a whole film of its oxide, with fixed charge taken out (Adachi et al., ECS Transactions 11(4), 157, 2007). No measured shift was compared for Zr.", "limits": "There is no silicon channel, gate metal or fixed charge, and the layer was put at the interface by hand. The potentials have no explicit long-range electrostatics. PET-MAD's energies favour large dipoles more than r²SCAN's do, so it probably exaggerates differences between layers. The slab's free faces can set its gap. The melt's height is fixed by an assumed volume for each oxide, which the added thickness mostly repeats.", "note": "This is one small glass. Its step scatters from glass to glass by 0.6 to 1.2 V, depending on the layer, so only the mean of many is a prediction. A state's shares are as the DFT code divides it among the atoms, and another division would give other shares.", "zero_of_the_shifts": "The blank only adds HfO₂ to HfO₂, which should shift nothing, yet its vacuum step lies 0.26 ± 0.05 V from that of the stack with no layer, for an unknown cause. So the zero of these shifts is unsure by about that much, and those from the blank were mostly more negative than the measured ones. This layer's mean shift is negative from the blank and positive from the stack with no layer, so the calculation doesn't show which way it moves a threshold.", "threshold_shift_of_all_cells_V": {"mean": -0.124, "standard_error": 0.065, "cells": 127, "mean_from_the_stack_with_no_layer": 0.14}, "r2SCAN": {"vacuum_step_hafnia_less_silica_eV": -2.084, "slab_gap_eV": 3.725, "highest_filled_state_shares": {"O": 0.95, "Si": 0.04, "Hf": 0.0, "Sc": 0.02, "Zr": 0.0}, "lowest_empty_state_shares": {"O": 0.39, "Si": 0.0, "Hf": 0.61, "Sc": 0.0, "Zr": 0.0}, "threshold_shift_V": 0.535, "largest_force_left_eV_per_angstrom": 0.103, "dopants": {"Sc": {"effective_coordination_number": 4.67, "oxygen_bond_angstrom": 2.048, "share_of_its_oxygens_on_Si": 0.56, "share_of_its_oxygens_on_Hf": 0.4}, "Zr": {"effective_coordination_number": 5.17, "oxygen_bond_angstrom": 2.105, "share_of_its_oxygens_on_Si": 0.33, "share_of_its_oxygens_on_Hf": 0.33}}, "Si_O_Si_bridges": 41, "oxygens_on_one_Si": 14, "O_O_bonds": 0}, "structure_from_the_learned_potentials": {"cell_angstrom": [10.5, 10.5, 29.0], "elements": "O O Si O O O O O O O Si O O O Si Si O O Si Si O O Si Si O O Si O Si Si O Si Si Si Si Si O Si Si O Si O Si O O O O O Si O O O O O O Si O O O O O O O Si O O Si O O O O O Hf O O Hf O O O O O Hf Hf Hf O Hf O O O O Hf O O O Hf O O Hf Hf O O O O O O O Hf O O O Hf Hf Hf O O O O O O O O Hf O O O Hf Hf Hf O Hf O Hf O O Hf O O O O Hf Hf Hf O O O O O O O O O O Sc Zr O Sc O Sc Sc O O O Zr Sc Sc", "tags": "010111010010110100001001011111000111000000000101000011110111110111111000211212212211112222212211112211211212211121122121221121121222211211221221111111111111111111111", "positions_angstrom": [[8.918, 8.432, 8.427], [3.295, 0.128, 12.484], [9.775, 1.052, 7.194], [7.68, 10.009, 10.174], [9.577, 8.414, 11.051], [5.479, 0.603, 11.112], [4.837, 8.443, 8.025], [10.419, 7.565, 14.085], [6.283, 1.078, 8.641], [0.777, 1.049, 6.606], [6.546, 6.072, 14.112], [5.702, 6.305, 5.597], [0.9, 10.498, 10.899], [4.923, 6.626, 10.071], [7.134, 6.383, 6.469], [2.167, 1.128, 13.029], [3.78, 4.45, 5.342], [2.109, 9.531, 5.482], [1.842, 8.138, 6.323], [5.511, 2.351, 7.996], [7.738, 7.195, 13.926], [2.535, 3.349, 7.296], [4.111, 5.93, 5.993], [7.839, 3.793, 10.378], [6.579, 3.515, 7.773], [0.896, 0.209, 13.564], [0.508, 1.254, 10.016], [3.079, 5.046, 12.503], [8.973, 7.669, 14.874], [8.415, 8.56, 9.994], [4.159, 5.885, 7.617], [8.142, 3.76, 7.495], [2.794, 3.078, 8.865], [1.822, 2.842, 15.561], [2.171, 4.029, 11.668], [9.946, 3.414, 12.155], [8.94, 2.442, 6.894], [2.239, 0.499, 6.18], [9.228, 8.556, 6.837], [8.087, 7.658, 6.067], [5.133, 6.892, 8.46], [8.111, 5.044, 6.47], [3.501, 2.99, 6.031], [4.367, 2.756, 9.064], [4.866, 2.257, 6.521], [1.976, 6.884, 16.016], [2.849, 6.98, 5.674], [6.556, 4.766, 10.444], [3.508, 9.333, 8.355], [3.264, 0.193, 7.461], [6.653, 6.576, 8.012], [2.259, 8.384, 7.892], [7.369, 7.376, 10.463], [10.294, 2.391, 10.954], [0.681, 4.507, 12.237], [4.302, 10.023, 11.345], [0.204, 7.961, 6.38], [2.431, 4.18, 10.051], [7.45, 2.233, 10.598], [5.856, 6.208, 12.531], [4.787, 8.628, 11.901], [2.678, 1.82, 14.482], [8.663, 4.085, 9.006], [6.764, 0.824, 10.169], [3.536, 9.75, 9.905], [8.691, 4.296, 11.645], [6.329, 6.274, 10.957], [1.825, 1.853, 9.27], [10.348, 10.374, 17.902], [9.102, 10.183, 6.585], [2.8, 1.732, 5.249], [9.939, 0.973, 8.814], [10.43, 8.078, 23.324], [5.291, 10.481, 20.097], [1.62, 0.011, 19.935], [6.93, 2.83, 23.327], [1.678, 5.307, 20.121], [1.683, 4.123, 23.699], [3.43, 1.355, 21.937], [5.195, 5.341, 20.112], [10.428, 9.329, 21.741], [3.43, 2.828, 23.325], [5.468, 1.245, 18.483], [10.479, 9.057, 19.552], [8.729, 7.854, 19.816], [8.722, 6.531, 18.114], [8.68, 1.684, 23.751], [3.43, 6.606, 21.939], [6.931, 6.605, 21.939], [8.678, 9.373, 23.699], [8.68, 5.492, 22.226], [0.496, 2.011, 16.07], [10.431, 6.607, 21.935], [1.679, 1.682, 23.749], [1.513, 1.222, 18.096], [10.128, 2.334, 18.707], [1.855, 8.005, 19.525], [0.111, 4.029, 19.613], [3.43, 8.079, 23.326], [5.179, 1.682, 23.75], [6.865, 5.222, 18.067], [0.067, 5.24, 18.038], [10.429, 1.356, 21.938], [4.958, 2.924, 19.419], [8.761, 9.29, 15.254], [5.18, 6.932, 23.751], [5.254, 6.606, 18.414], [6.929, 9.328, 21.742], [10.429, 4.08, 21.744], [5.18, 7.979, 19.897], [7.026, 9.01, 19.635], [8.7, 1.052, 18.163], [6.931, 8.078, 23.326], [2.763, 2.505, 16.874], [1.624, 4.309, 14.99], [5.176, 4.123, 23.7], [8.676, 4.125, 23.701], [8.702, 10.434, 20.023], [6.93, 1.356, 21.939], [5.513, 1.413, 16.504], [8.682, 6.932, 23.751], [5.18, 0.242, 22.226], [3.578, 0.376, 18.213], [7.307, 2.286, 18.931], [3.43, 4.079, 21.741], [3.365, 4.133, 19.628], [6.816, 4.054, 19.639], [1.678, 0.243, 22.224], [10.417, 7.754, 18.0], [5.18, 5.493, 22.227], [5.179, 9.373, 23.699], [8.678, 0.244, 22.226], [6.929, 4.078, 21.743], [5.536, 6.582, 15.302], [3.494, 9.209, 19.513], [1.678, 9.373, 23.697], [8.366, 1.366, 16.2], [8.708, 4.952, 19.972], [3.43, 9.327, 21.742], [10.43, 2.829, 23.327], [1.652, 6.627, 17.93], [1.679, 5.493, 22.227], [1.678, 6.932, 23.751], [7.06, 4.564, 14.365], [6.945, 7.702, 18.039], [3.467, 5.432, 18.117], [1.91, 2.808, 19.431], [3.832, 7.991, 17.748], [2.197, 2.443, 12.081], [6.973, 10.31, 17.999], [9.567, 2.749, 13.558], [6.861, 1.16, 14.056], [3.67, 7.008, 11.983], [1.585, 6.196, 14.002], [3.281, 7.217, 13.93], [4.002, 7.79, 15.624], [8.871, 6.699, 16.165], [0.111, 0.095, 15.481], [7.897, 2.779, 14.575], [1.713, 7.368, 12.055], [4.912, 9.609, 15.405], [1.879, 10.32, 16.374], [6.832, 10.478, 15.517], [3.687, 0.634, 15.967], [0.535, 8.952, 12.115]]}, "structure_after_r2SCAN": {"cell_angstrom": [10.5, 10.5, 29.0], "elements": "O O Si O O O O O O O Si O O O Si Si O O Si Si O O Si Si O O Si O Si Si O Si Si Si Si Si O Si Si O Si O Si O O O O O Si O O O O O O Si O O O O O O O Si O O Si O O O O O Hf O O Hf O O O O O Hf Hf Hf O Hf O O O O Hf O O O Hf O O Hf Hf O O O O O O O Hf O O O Hf Hf Hf O O O O O O O O Hf O O O Hf Hf Hf O Hf O Hf O O Hf O O O O Hf Hf Hf O O O O O O O O O O Sc Zr O Sc O Sc Sc O O O Zr Sc Sc", "tags": "010111010010110100001001011111000111000000000101000011110111110111111000211212212211112222212211112211211212211121122121221121121222211211221221111111111111111111111", "positions_angstrom": [[8.918, 8.432, 8.427], [3.406, 0.174, 12.429], [9.775, 1.052, 7.194], [7.68, 9.983, 10.18], [9.696, 8.49, 11.008], [5.524, 0.715, 11.083], [4.837, 8.443, 8.025], [10.7, 7.703, 13.8], [6.283, 1.078, 8.641], [0.777, 1.049, 6.606], [6.798, 6.226, 14.138], [5.702, 6.305, 5.597], [0.986, 10.588, 10.871], [5.056, 6.629, 10.081], [7.134, 6.383, 6.469], [2.334, 1.28, 12.863], [3.78, 4.45, 5.342], [2.109, 9.531, 5.482], [1.842, 8.138, 6.323], [5.511, 2.351, 7.996], [7.96, 7.378, 13.918], [2.535, 3.349, 7.296], [4.111, 5.93, 5.993], [7.897, 3.778, 10.396], [6.579, 3.515, 7.773], [1.067, 0.429, 13.454], [0.519, 1.309, 9.985], [3.248, 5.149, 12.31], [9.336, 7.782, 14.695], [8.488, 8.573, 9.995], [4.159, 5.885, 7.617], [8.142, 3.76, 7.495], [2.794, 3.078, 8.865], [2.282, 3.061, 15.347], [2.286, 4.161, 11.52], [10.104, 3.545, 12.096], [8.94, 2.442, 6.894], [2.239, 0.499, 6.18], [9.228, 8.556, 6.837], [8.087, 7.658, 6.067], [5.133, 6.892, 8.46], [8.111, 5.044, 6.47], [3.501, 2.99, 6.031], [4.367, 2.756, 9.064], [4.866, 2.257, 6.521], [2.323, 7.203, 15.754], [2.849, 6.98, 5.674], [6.597, 4.728, 10.498], [3.508, 9.333, 8.355], [3.264, 0.193, 7.461], [6.653, 6.576, 8.012], [2.259, 8.384, 7.892], [7.532, 7.32, 10.461], [10.354, 2.472, 10.918], [0.813, 4.658, 12.078], [4.413, 10.077, 11.294], [0.204, 7.961, 6.38], [2.439, 4.287, 9.905], [7.561, 2.212, 10.582], [6.085, 6.293, 12.572], [5.006, 8.73, 11.852], [3.001, 2.045, 14.203], [8.663, 4.085, 9.006], [6.826, 0.838, 10.147], [3.579, 9.736, 9.91], [8.755, 4.316, 11.654], [6.476, 6.259, 10.976], [1.831, 1.867, 9.233], [10.935, 10.582, 17.574], [9.102, 10.183, 6.585], [2.8, 1.732, 5.249], [9.939, 0.973, 8.814], [11.078, 8.347, 22.937], [5.912, 10.731, 19.731], [2.241, 0.28, 19.59], [7.577, 3.099, 22.939], [2.333, 5.589, 19.736], [2.33, 4.392, 23.311], [4.078, 1.624, 21.55], [5.827, 5.626, 19.678], [11.076, 9.598, 21.353], [4.078, 3.098, 22.937], [6.058, 1.493, 18.108], [11.072, 9.296, 19.219], [9.322, 8.101, 19.52], [9.354, 6.717, 17.856], [9.328, 1.953, 23.364], [4.078, 6.875, 21.552], [7.579, 6.874, 21.551], [9.326, 9.642, 23.311], [9.328, 5.762, 21.838], [1.022, 2.235, 15.992], [11.079, 6.876, 21.548], [2.327, 1.951, 23.362], [2.131, 1.447, 17.789], [10.719, 2.506, 18.537], [2.437, 8.281, 19.25], [0.763, 4.25, 19.253], [4.078, 8.348, 22.938], [5.827, 1.952, 23.363], [7.493, 5.427, 17.657], [0.712, 5.44, 17.697], [11.077, 1.625, 21.551], [5.575, 3.171, 19.06], [9.2, 9.387, 15.108], [5.828, 7.202, 23.363], [5.892, 6.826, 17.781], [7.577, 9.597, 21.355], [11.077, 4.349, 21.357], [5.789, 8.22, 19.369], [7.608, 9.219, 19.252], [9.294, 1.294, 17.883], [7.579, 8.347, 22.938], [3.374, 2.734, 16.537], [1.993, 4.522, 14.823], [5.824, 4.392, 23.312], [9.324, 4.394, 23.313], [9.296, 10.683, 19.67], [7.578, 1.625, 21.551], [6.111, 1.655, 16.128], [9.33, 7.201, 23.364], [5.828, 0.511, 21.838], [4.193, 0.602, 17.842], [7.886, 2.572, 18.475], [4.077, 4.348, 21.353], [4.017, 4.418, 19.228], [7.411, 4.318, 19.251], [2.326, 0.512, 21.836], [11.004, 7.959, 17.722], [5.827, 5.762, 21.839], [5.827, 9.642, 23.312], [9.326, 0.513, 21.838], [7.577, 4.347, 21.355], [5.876, 6.796, 15.438], [4.113, 9.44, 19.135], [2.326, 9.642, 23.309], [8.974, 1.446, 15.894], [9.328, 5.218, 19.592], [4.078, 9.596, 21.354], [11.078, 3.098, 22.939], [2.267, 6.877, 17.686], [2.327, 5.762, 21.839], [2.326, 7.202, 23.363], [7.296, 4.727, 14.405], [7.626, 7.929, 17.644], [4.073, 5.647, 17.682], [2.549, 3.095, 19.034], [4.264, 8.205, 17.405], [2.334, 2.562, 11.881], [7.541, 10.54, 17.651], [9.898, 2.974, 13.567], [7.399, 1.237, 13.785], [3.88, 7.113, 11.816], [1.898, 6.352, 13.856], [3.712, 7.155, 13.772], [4.272, 8.117, 15.333], [9.469, 6.734, 15.9], [0.486, 0.312, 15.366], [8.182, 2.918, 14.479], [1.984, 7.537, 11.967], [5.398, 9.813, 15.127], [2.457, 10.555, 16.045], [7.348, 10.557, 15.251], [4.222, 0.917, 15.581], [0.684, 9.028, 12.039]]}, "run_times": ["melt and quench of 2 cells with the learned potential PET-MAD, 64 runs (165 atoms): 1,986 to 4,777 s each on 4 vCPUs (AMD EPYC, Intel Xeon).", "r²SCAN relaxation, 128 runs (165 atoms): 116 to 967 s each on 16 vCPUs (AMD EPYC, Intel Xeon).", "HSE06 single point, 4 runs (165 atoms): 430 to 681 s each on 16 vCPUs (AMD EPYC)."]}